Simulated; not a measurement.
{"material": "amorphous SiO₂/largely crystalline HfO₂ with an oxide layer of 75% Zr and 25% Pr", "family": "dipole layers between amorphous silica and largely crystalline hafnia", "design": {"dopant": "Pr", "codopant": "Zr", "share": 75}, "added_cations_1e14_per_cm2": {"Pr": 1.81, "Zr": 5.44}, "method": "Learned potentials made this structure. NEP89 quenched the two films, and PET-MAD relaxed them, and then, with every mass set to 25 u, melted the middle of the stack at 5000 K, held it at 3200 K for 4.5 ps, cooled it to 1400 K in 9 ps and then to 100 K, and relaxed it. r²SCAN in our DFT code at 500 eV (PAW, Γ point, dipole correction) then relaxed it for up to 12 steps, towards 0.12 eV/Å. Atoms tagged 0 stayed where the potentials put them, and those tagged 2 moved as one body. The undoped stacks' and crystalline oxides' values were calculated beforehand in our DFT code, with the same PAW files. A threshold shift is the vacuum step of a blank, which is the same stack with a layer of HfO₂, less this stack's. The learned potential is poor for open 4f shells, so it melted La in place of Pr, and only the DFT relaxation tells the two apart. There Pr is trivalent, with its 4f electrons held in the core, so their levels are left out of the gap.", "check_against_measurements": "This method missed its check: for six elements, differences between mean shifts were 0.32 V off, where 0.25 was allowed and predicting no change gives 0.44. That supports a large change's direction, and not its size. The other quantities are unchecked. No measured shift was compared for Pr. No measured shift was compared for Zr.", "limits": "There is no silicon channel, gate metal or fixed charge, and the layer was put at the interface by hand. The potentials have no explicit long-range electrostatics. PET-MAD's energies favour large dipoles more than r²SCAN's do, so it probably exaggerates differences between layers. The slab's free faces can set its gap. The melt's height is fixed by an assumed volume for each oxide, which the added thickness mostly repeats.", "note": "This is one small glass. Its step scatters from glass to glass by 0.6 to 1.2 V, depending on the layer, so only the mean of many is a prediction. A state's shares are as our DFT code divides it among the atoms, and another division would give other shares.", "caution": "Some of these results are doubtful; see the notes after them.", "zero_of_the_shifts": "The blank only adds HfO₂ to HfO₂, which should shift nothing, yet its vacuum step lies 0.26 ± 0.05 V from that of the stack with no layer, for an unknown cause. So the zero of these shifts is unsure by about that much, and those from the blank were mostly more negative than the measured ones.", "threshold_shift_of_all_cells_V": {"mean": -0.261, "standard_error": 0.068, "cells": 128, "mean_from_the_stack_with_no_layer": 0.004}, "r2SCAN": {"vacuum_step_hafnia_less_silica_eV": -2.051, "slab_gap_eV": 3.491, "highest_filled_state_shares": {"O": 0.95, "Si": 0.05, "Hf": 0.0, "Zr": 0.0, "Pr": 0.0}, "lowest_empty_state_shares": {"O": 0.38, "Si": 0.01, "Hf": 0.24, "Zr": 0.33, "Pr": 0.05}, "threshold_shift_V": 0.429, "largest_force_left_eV_per_angstrom": 0.093, "dopants": {"Pr": {"effective_coordination_number": 6.09, "oxygen_bond_angstrom": 2.43, "share_of_its_oxygens_on_Si": 0.43, "share_of_its_oxygens_on_Hf": 0.64}, "Zr": {"effective_coordination_number": 5.45, "oxygen_bond_angstrom": 2.094, "share_of_its_oxygens_on_Si": 0.38, "share_of_its_oxygens_on_Hf": 0.62}}, "Si_O_Si_bridges": 42, "oxygens_on_one_Si": 12, "O_O_bonds": 0}, "structure_from_the_learned_potentials": {"cell_angstrom": [10.5, 10.5, 29.0], "elements": "O Si O Si O O O Si Si Si Si O O O O O O O Si O O O O O O O O Si Si O O O Si Si Si Si O O O O O Si O Si Si O O Si O O O Si Si Si O O Si O O O O O O O O O O Si Si O O Si O O O O Hf O Hf O Hf O O O O O O O Hf O O O O Hf O Hf Hf Hf Hf Hf O O O O O O O O Hf Hf O O O O O O O O Hf Hf O O Hf O Hf O O Hf O Hf O Hf O O Hf O Hf O Hf Hf O Hf O O Zr O O O O O Zr O Pr Pr O Zr O Zr O Zr O O O Zr O O O", "tags": "11100011011101111000110011011101001011001111000111100000000100000100000112211211111112122112122122112222121111211122211212222222211211212212112211111111111111111111111", "positions_angstrom": [[4.433, 4.876, 9.793], [3.191, 2.695, 12.193], [6.292, 2.889, 9.688], [8.991, 2.382, 6.46], [5.299, 9.043, 7.359], [9.316, 6.219, 5.374], [1.125, 6.334, 13.705], [8.648, 0.935, 11.782], [4.609, 7.704, 7.942], [0.691, 5.31, 10.41], [5.922, 4.375, 10.33], [1.853, 0.164, 10.59], [9.418, 9.768, 7.721], [2.051, 1.678, 12.847], [7.068, 5.421, 9.855], [1.344, 6.696, 10.822], [5.111, 6.66, 11.884], [3.86, 3.095, 8.247], [1.38, 1.75, 6.819], [6.755, 5.609, 5.366], [10.422, 1.218, 15.273], [4.44, 7.783, 9.542], [10.026, 8.776, 5.373], [5.055, 3.831, 6.108], [2.688, 4.197, 12.579], [8.238, 1.269, 10.279], [8.08, 2.36, 7.814], [4.91, 8.016, 11.055], [1.24, 4.808, 13.098], [7.589, 7.44, 12.955], [10.437, 7.407, 7.572], [6.075, 4.29, 11.989], [5.292, 5.45, 6.04], [2.692, 6.386, 6.391], [2.741, 1.064, 9.549], [8.342, 5.941, 9.0], [6.352, 8.801, 11.013], [9.742, 5.495, 9.685], [0.071, 2.704, 6.732], [8.96, 0.892, 5.755], [1.78, 4.341, 9.671], [1.171, 0.574, 11.99], [6.492, 6.525, 15.677], [7.138, 8.914, 12.425], [9.948, 10.167, 6.223], [8.339, 5.241, 7.559], [8.464, 3.611, 5.541], [7.285, 1.73, 9.073], [7.788, 1.768, 12.853], [1.15, 9.903, 13.098], [4.54, 2.309, 12.945], [4.161, 2.634, 6.725], [5.199, 0.071, 7.874], [8.218, 5.172, 5.94], [0.951, 0.298, 6.221], [2.693, 2.35, 6.053], [10.4, 7.28, 5.941], [2.547, 5.174, 7.484], [3.906, 0.121, 8.852], [10.173, 8.752, 10.008], [8.208, 7.57, 8.84], [5.4, 6.366, 7.407], [3.919, 6.022, 5.357], [6.625, 0.3, 8.582], [1.715, 1.569, 8.382], [3.258, 2.233, 10.619], [4.995, 1.237, 6.748], [9.597, 8.398, 8.571], [3.162, 4.442, 8.812], [3.12, 7.67, 7.285], [1.366, 6.71, 5.539], [4.526, 9.143, 13.585], [0.658, 4.183, 17.778], [1.97, 9.517, 23.639], [1.971, 6.019, 23.643], [6.16, 4.057, 17.531], [7.07, 2.225, 17.281], [1.968, 2.516, 23.639], [9.461, 10.006, 16.081], [0.221, 2.409, 20.007], [4.397, 1.01, 19.442], [3.817, 2.761, 18.32], [5.725, 2.392, 15.559], [3.205, 5.753, 19.798], [5.699, 0.797, 17.932], [4.375, 4.269, 21.63], [8.317, 8.532, 17.17], [9.625, 4.274, 21.628], [3.121, 7.767, 23.215], [5.298, 9.499, 19.854], [8.378, 2.408, 18.886], [9.628, 7.766, 21.63], [6.107, 9.606, 13.493], [3.117, 0.767, 23.212], [6.896, 0.769, 21.826], [9.784, 4.098, 19.355], [0.535, 9.517, 22.11], [5.786, 6.018, 22.114], [4.725, 4.358, 19.354], [0.448, 7.084, 15.549], [9.622, 0.773, 21.627], [1.65, 4.269, 21.825], [9.661, 9.521, 23.578], [9.659, 2.521, 23.579], [10.238, 0.251, 17.811], [9.663, 6.018, 23.585], [7.935, 9.884, 19.4], [8.488, 5.359, 18.36], [1.402, 9.474, 18.252], [7.81, 5.19, 16.376], [6.9, 4.27, 21.824], [2.314, 6.663, 16.276], [8.595, 3.201, 16.289], [5.77, 6.087, 19.924], [4.371, 0.768, 21.629], [7.222, 6.018, 23.642], [4.412, 9.52, 23.587], [0.705, 3.874, 14.306], [9.431, 0.768, 19.576], [8.367, 0.769, 23.211], [2.72, 0.267, 18.802], [4.412, 6.016, 23.583], [8.371, 7.768, 23.214], [1.655, 7.768, 21.823], [3.118, 4.266, 23.214], [7.219, 2.52, 23.641], [6.902, 7.767, 21.825], [5.782, 2.52, 22.113], [7.221, 9.517, 23.64], [4.125, 3.38, 16.343], [9.681, 5.619, 15.809], [5.783, 9.517, 22.114], [3.823, 5.164, 17.531], [0.245, 9.526, 19.962], [0.532, 2.519, 22.11], [0.323, 5.842, 19.883], [8.369, 4.269, 23.213], [1.646, 0.768, 21.823], [6.704, 9.516, 17.866], [0.534, 6.02, 22.114], [5.582, 2.607, 20.066], [4.445, 7.617, 19.552], [4.377, 7.774, 21.632], [4.409, 2.518, 23.582], [1.949, 0.531, 14.87], [9.849, 8.531, 14.771], [4.563, 7.672, 14.326], [7.685, 0.396, 16.469], [0.239, 4.606, 11.839], [4.487, 4.921, 14.99], [1.844, 6.007, 18.323], [7.233, 4.524, 14.329], [9.069, 7.554, 19.262], [0.003, 7.998, 12.061], [3.971, 8.96, 12.046], [6.122, 6.089, 13.514], [8.459, 9.844, 12.21], [4.416, 6.645, 16.106], [1.36, 9.603, 16.175], [0.14, 3.166, 15.965], [2.423, 2.324, 15.81], [2.666, 7.952, 18.733], [5.294, 7.959, 17.667], [6.34, 2.86, 13.587], [3.702, 10.176, 14.476], [0.356, 7.527, 17.699], [10.221, 1.227, 11.83]]}, "structure_after_r2SCAN": {"cell_angstrom": [10.5, 10.5, 29.0], "elements": "O Si O Si O O O Si Si Si Si O O O O O O O Si O O O O O O O O Si Si O O O Si Si Si Si O O O O O Si O Si Si O O Si O O O Si Si Si O O Si O O O O O O O O O O Si Si O O Si O O O O Hf O Hf O Hf O O O O O O O Hf O O O O Hf O Hf Hf Hf Hf Hf O O O O O O O O Hf Hf O O O O O O O O Hf Hf O O Hf O Hf O O Hf O Hf O Hf O O Hf O Hf O Hf Hf O Hf O O Zr O O O O O Zr O Pr Pr O Zr O Zr O Zr O O O Zr O O O", "tags": "11100011011101111000110011011101001011001111000111100000000100000100000112211211111112122112122122112222121111211122211212222222211211212212112211111111111111111111111", "positions_angstrom": [[4.435, 4.844, 9.805], [3.26, 2.436, 12.169], [6.305, 2.838, 9.675], [8.991, 2.382, 6.46], [5.299, 9.043, 7.359], [9.316, 6.219, 5.374], [1.22, 6.008, 13.579], [8.728, 0.785, 11.705], [4.609, 7.704, 7.942], [0.701, 5.19, 10.346], [5.931, 4.323, 10.296], [1.864, 0.016, 10.476], [9.418, 9.768, 7.721], [2.173, 1.34, 12.797], [7.078, 5.38, 9.844], [1.411, 6.526, 10.799], [5.337, 6.536, 11.785], [3.86, 3.095, 8.247], [1.38, 1.75, 6.819], [6.755, 5.609, 5.366], [10.588, 0.752, 15.14], [4.433, 7.738, 9.536], [10.026, 8.776, 5.373], [5.055, 3.831, 6.108], [2.739, 3.928, 12.522], [8.324, 1.21, 10.224], [8.08, 2.36, 7.814], [5.003, 7.896, 11.012], [1.271, 4.5, 12.965], [7.866, 7.22, 12.658], [10.437, 7.407, 7.572], [6.127, 4.15, 11.948], [5.292, 5.45, 6.04], [2.692, 6.386, 6.391], [2.724, 1.004, 9.511], [8.342, 5.941, 9.0], [6.417, 8.733, 10.93], [9.732, 5.502, 9.707], [0.071, 2.704, 6.732], [8.96, 0.892, 5.755], [1.762, 4.218, 9.598], [1.213, 0.335, 11.892], [6.718, 6.13, 15.473], [7.28, 8.71, 12.291], [9.948, 10.167, 6.223], [8.339, 5.241, 7.559], [8.464, 3.611, 5.541], [7.315, 1.7, 9.067], [7.83, 1.559, 12.782], [1.214, 9.602, 12.94], [4.62, 2.061, 12.897], [4.161, 2.634, 6.725], [5.199, 0.071, 7.874], [8.218, 5.172, 5.94], [0.951, 0.298, 6.221], [2.693, 2.35, 6.053], [10.4, 7.28, 5.941], [2.547, 5.174, 7.484], [3.906, 0.121, 8.852], [10.186, 8.697, 10.014], [8.208, 7.57, 8.84], [5.4, 6.366, 7.407], [3.919, 6.022, 5.357], [6.625, 0.3, 8.582], [1.715, 1.569, 8.382], [3.281, 2.115, 10.586], [4.995, 1.237, 6.748], [9.597, 8.398, 8.571], [3.162, 4.442, 8.812], [3.12, 7.67, 7.285], [1.366, 6.71, 5.539], [4.697, 8.782, 13.598], [0.878, 3.655, 17.564], [2.267, 8.931, 23.399], [2.268, 5.433, 23.403], [6.429, 3.619, 17.398], [7.262, 1.749, 17.119], [2.266, 1.93, 23.399], [9.623, 9.521, 15.878], [0.49, 1.842, 19.773], [4.649, 0.432, 19.21], [4.101, 2.18, 18.069], [5.915, 1.928, 15.443], [3.489, 5.199, 19.562], [5.96, 0.24, 17.742], [4.672, 3.683, 21.39], [8.562, 7.997, 16.97], [9.922, 3.688, 21.388], [3.418, 7.182, 22.975], [5.569, 8.934, 19.628], [8.648, 1.861, 18.672], [9.926, 7.181, 21.39], [6.289, 9.196, 13.5], [3.415, 0.181, 22.972], [7.193, 0.184, 21.586], [10.034, 3.552, 19.148], [0.832, 8.931, 21.87], [6.083, 5.432, 21.874], [5.018, 3.799, 19.102], [0.662, 6.716, 15.406], [9.919, 0.187, 21.387], [1.947, 3.683, 21.585], [9.958, 8.935, 23.338], [9.956, 1.935, 23.339], [10.487, -0.321, 17.605], [9.96, 5.433, 23.345], [8.211, 9.29, 19.215], [8.754, 4.86, 18.217], [1.653, 8.906, 18.011], [8.035, 4.765, 16.202], [7.197, 3.684, 21.584], [2.537, 6.148, 16.077], [8.753, 2.76, 16.098], [6.043, 5.515, 19.703], [4.668, 0.182, 21.389], [7.519, 5.432, 23.402], [4.709, 8.934, 23.347], [0.733, 3.491, 14.103], [9.687, 0.214, 19.348], [8.664, 0.183, 22.971], [3.012, -0.306, 18.466], [4.709, 5.43, 23.343], [8.668, 7.182, 22.974], [1.952, 7.182, 21.583], [3.415, 3.68, 22.973], [7.516, 1.935, 23.4], [7.199, 7.181, 21.585], [6.079, 1.934, 21.873], [7.518, 8.931, 23.4], [4.24, 2.844, 16.123], [9.886, 5.237, 15.69], [6.08, 8.932, 21.874], [4.001, 4.574, 17.295], [0.546, 8.969, 19.734], [0.83, 1.933, 21.87], [0.608, 5.276, 19.683], [8.666, 3.683, 22.973], [1.944, 0.182, 21.583], [6.95, 8.963, 17.682], [0.832, 5.434, 21.874], [5.862, 2.036, 19.814], [4.701, 7.042, 19.33], [4.674, 7.188, 21.392], [4.706, 1.932, 23.342], [2.067, 0.06, 14.694], [9.964, 8.076, 14.536], [4.716, 7.274, 14.25], [7.893, -0.098, 16.313], [0.252, 4.384, 11.718], [4.788, 4.381, 14.796], [2.093, 5.462, 18.112], [7.524, 4.238, 14.135], [9.368, 7.021, 19.064], [-0.047, 7.73, 12.032], [4.082, 8.751, 12.082], [6.433, 5.854, 13.323], [8.559, 9.692, 12.126], [4.643, 6.091, 15.911], [1.474, 8.987, 15.908], [0.297, 2.715, 15.765], [2.517, 1.893, 15.601], [2.922, 7.398, 18.533], [5.534, 7.385, 17.472], [6.415, 2.662, 13.53], [3.896, 9.8, 14.534], [0.619, 6.997, 17.546], [10.3, 1.076, 11.833]]}, "notes_on_the_results": {"known_limit": "Where our DFT code holds a lanthanide's 4f shell in the core, it uses pslibrary's PAW files with an added f projector. That projector was set by agreement with VASP, so a repeat in VASP isn't wholly independent. "}, "run_times": ["melt and quench of 2 cells with the learned potential PET-MAD, 64 runs (167 atoms): 2,138 to 7,939 s each on 4 vCPUs (AMD EPYC, Intel Xeon).", "r²SCAN relaxation in our DFT code, 128 runs (167 atoms): 136 to 1,283 s each on 16 vCPUs (AMD EPYC, Intel Xeon).", "HSE06 single point in our DFT code, 4 runs (167 atoms): 531 to 1,352 s each on 16 vCPUs (AMD EPYC, Intel Xeon)."]}